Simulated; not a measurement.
{"formula": "BaAg2GeSe2S2", "space_group": "C2", "property": "effective masses", "method": {"name": "r²SCAN+rVV10 without spin–orbit coupling or phonons, as the bare bands' conductivity masses, averaged over each edge's carriers at 300 K", "program": "The DFT code and BoltzTraP2 26.3.1"}, "notes": ["A carrier's mass is the harmonic mean over directions.", "The distance to the next band is the least at one k-point, among the states within 0.1 eV of the edge.", "Coordinates of k are in the reciprocal axes of the conventional cell.", "The remaining notes are on the crystal's structure and ground state.", "r²SCAN+rVV10 puts Cu's and Ag's filled d levels too high, so such a compound's gap is typically 0.6 to 1.1 eV too narrow, and can close."], "caution": "Some of these results are doubtful; see the notes after them.", "structure": {"cell": {"a": 10.665, "b": 6.97, "c": 6.965, "beta": 130.15}, "sites": [["Ag", "4c", 0.2494, 0, 0.2636], ["Ba", "2a", 0, 0.5124, 0], ["Ge", "2b", 0, 0.9894, 0.5], ["Se", "4c", 0.1561, 0.1923, 0.8527], ["S", "4c", 0.1586, 0.8083, 0.4717]], "relaxed_in": "r²SCAN+rVV10", "starting_structure": "a calculated one from the Open Quantum Materials Database"}, "values": {"electron_mass_mₑ": 0.21, "electron_masses_by_direction_mₑ": {"at 3° from the normal to the bc plane": 0.3, "across that direction": 0.18}, "electron_density_of_states_mass_mₑ": 0.2, "effective_density_of_conduction_states_at_300_K_per_cm3": 2.3e+18, "conduction_bottom_at": "Γ", "distance_to_the_next_conduction_band_eV": 2.04, "hole_mass_mₑ": 0.5, "hole_masses_by_direction_mₑ": {"along b": 0.41, "at 8° from c": 0.42, "at 8° from the normal to the bc plane": 0.85}, "hole_density_of_states_mass_mₑ": 0.51, "effective_density_of_valence_states_at_300_K_per_cm3": 9.2e+18, "valence_top_at": "zone-boundary point k = (1, 0, 0)", "distance_to_the_next_valence_band_eV": 1.42}, "ground_state": {"method": "r²SCAN+rVV10", "program": "dft", "energy_above_hull_meV_per_atom": 7, "magnetic_order": "none"}, "notes_on_the_results": {"notes": ["The gap of these bands, 0.66 eV, is well under HSE06's with spin–orbit coupling, 1.24, so a light band's mass is probably too light."], "on_the_method": {"known_error": "These bands' gap is far from HSE06's, which our tests don't cover, and a light band's mass can then be off by a factor of two or more."}}, "run_times": {"this_property": ["r²SCAN+rVV10 single point with band energies, 5 runs (8 atoms, 5×5×5 k-mesh): from 11 s (bands at 80 k-points) to 27 s (bands at 258 k-points) on 16 vCPUs (AMD EPYC), summing to 87 s.", "r²SCAN+rVV10 single point with band energies (8 atoms, 5×5×5 k-mesh, bands at 18 k-points): 22 s on 4 vCPUs (AMD EPYC).", "BoltzTraP2, band interpolation and Boltzmann transport (8 atoms, 2 bands, 562 irreducible k-points): 21 s on 4 vCPUs (AMD EPYC).", "Together these used 26 vCPU-minutes."]}}